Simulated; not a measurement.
{"fragment": "SiClN(C(CH3)(NCH3))(CH3)", "formula": "SiC4H9N2Cl", "face": "δ-Ni₂Si(100)", "about": "Part of a network of reactions for the thermal atomic layer deposition of Ni2Si on itself. The slab was cut from the crystal at rev-vdW-DF2's lattice (a = 5.016, b = 3.715, c = 7.040 Å), and is 6.9 Å thick, with its lowest 44% of atoms held and Ni outermost. In rev-vdW-DF2 it had the lowest surface energy, by only 1 to 3%, of 57 endings of 9 low-index faces that aren't polar, each in its smallest cell, at chemical potentials midway between those of the film's equilibria with its two neighbouring solids. In rev-vdW-DF2's tests of this slab with Cl, CO and an adatom, a finer k-mesh than the energies' moved an energy of adsorption by up to 0.007 eV (0.5%), a wider cell (where the site was the same) by 0.009 eV (0.7%), and more held layers by 0.07 eV (5.0%), where the percentages are of those energies' mean size. The film is taken to be this form of the crystal, though it may grow in another, or be amorphous.", "method": "Plane-wave PAW DFT. rev-vdW-DF2 made the structures and vibrations, from starts that learned potentials proposed, and r²SCAN+rVV10, optB88-vdW and RPBE are single points on those structures. optB88-vdW is close kin to rev-vdW-DF2, so their agreement shows little, and RPBE has no dispersion, so it binds large fragments too weakly. A star marks what is adsorbed. Each fragment is alone in its cell on a clean face, where a film that grows is crowded and rough. Energies are electronic, with no zero-point energy unless they say so. The slab is Ni48Si24, with its lowest 32 atoms held, in a cell of 1.05 nm² by 25 Å, with a dipole correction. Its k-mesh is 2×2 shifted for structures and 3×3 for energies, which are extrapolated from a Gaussian smearing of 0.2 eV. Each energy had a search for lower electronic states. rev-vdW-DF2's also tested for a magnet, and the other methods have spin only where it found one. Free molecules and solids were relaxed in rev-vdW-DF2 too, in cells and meshes of their own, and each method has one cutoff for them and the slab. Atoms count as bonded within 1.22 times the sum of their covalent radii plus 0.1 Å, and hollows of different stacking aren't told apart. Wavenumbers are with the slab held still, so by the reduced mass the stretch of a bond to one of its atoms is too low, by up to about half where that atom is much the lighter.", "search": "The learned potential PET-MAD relaxed 112 starts, which were made by docking it at random sites. It then tried 96 changes to the lowest. Another learned potential relaxed 144 more starts. DFT relaxed 5 of the proposed structures.", "known_errors": ["Against 9 binding energies of H, O and small molecules on Ru, Rh and Ir, derived from measurements, the mean absolute error was 0.33 eV (29% of the mean size) in rev-vdW-DF2, 0.49 (43%) in r²SCAN+rVV10, 0.33 (29%) in optB88-vdW and 0.29 (25%) in RPBE. In rev-vdW-DF2, all of them were too strong. RPBE's error is mostly that of NH₃ and two alkanes, which it binds too weakly or not at all. In rev-vdW-DF2, 7 differences between them of over 0.2 eV (0.61 on average) were 25% off, and 100% had the right sign. So rev-vdW-DF2 missed our pass mark (0.2 eV and 25%, with differences under 50% off and 85% right in sign). Trends between faces are barely tested. No measured case had a halogen, a precursor or a large ligand, or was on Mo or a compound.", "A random 75 early fragments were searched again, about three times as hard and from another seed. In rev-vdW-DF2 that found a state over 0.1 eV lower (3% of a mean formation energy) in 6 of them, by at most 0.8 eV. The larger ones among them had had about 50 to 65 starts on PET-MAD, where later ones have 112."], "first_starts_that_became_something_else_on_PET-MAD": {"[CH3][N]1[C]2([CH3])[N]([CH3])[Si]12[Cl]*": 6, "SiN(C(CH3)(NCH3))(CH3)* + Cl*": 5, "Me-amd* + SiCl*": 2, "cyclo[C(CH3)(NCH3)N(CH3)SiCl]*": 1, "others": 2}, "formation_energy_eV": {"reaction": "4 CH4(g) + 2 NH3(g) + SiH4(g) + HCl(g) → SiClN(C(CH3)(NCH3))(CH3)* + 9 H2(g)", "rev-vdW-DF2": 0.87, "r²SCAN+rVV10": 1.15, "optB88-vdW": 0.85, "RPBE": 3.36, "range": "2.51 eV, 161% of their mean size (0.30 eV without RPBE)", "signs": "agree"}, "in_rev-vdW-DF2": {"bonded": "N to 1 Ni; Si to 3 Ni and 1 Si", "bonds_to_the_slab_Å": {"N5–Ni(s)": [1.96], "Si16–Ni(s)": [2.2, 2.28, 2.68], "Si16–Si(s)": [2.75]}, "own_bonds_Å": {"C1–N5": 1.46, "N5–C6": 1.32, "C6–C7": 1.5, "C6–N11": 1.35, "N11–C12": 1.46, "N11–Si16": 1.81, "Si16–Cl17": 2.13}, "bader_charge_e": 0.25, "bader_charges_e": {"C1": 0.32, "N5": -1.1, "C6": 1.03, "C7": 0.02, "N11": -1.42, "C12": 0.34, "Si16": 1.61, "Cl17": -0.75}, "work_function_eV": {"clean": 4.95, "with_it": 3.9}, "d_band_centre_of_the_bonded_atoms_when_clean_eV": -1.52, "largest_move_of_a_slab_atom_Å": 0.23, "wavenumbers_cm-1": "33 48 63 66 77 92 124 134 166 172 193 229 251 276 322 331 371 444 466 540 558 657 830 966 1006 1034 1071 1096 1102 1142 1186 1348 1361 1377 1407 1413 1427 1436 1444 1451 1461 1527 2829 2914 2917 2948 2963 2975 3004 3020 3061", "poses_and_their_eV_above_it_on_the_structures_mesh": [["N to 1 Ni; Si to 3 Ni and 1 Si", 0.0], ["N to 1 Ni (×2); Si to 4 Ni and 1 Si", 0.01], ["N to 1 Ni; Si to 3 Ni and 1 Si; Cl to 1 Ni", 0.15], ["N to 1 Ni and 1 Si; Si to 3 Ni and 2 Si; Cl to 1 Ni", 0.16]], "structure_Å": "C1 0.00 0.00 2.42; H2 -0.23 -0.36 3.44; H3 -0.12 -0.87 1.74; H4 1.05 0.33 2.38; N5 -0.92 1.05 1.99; C6 -1.18 2.03 2.84; C7 -0.39 2.23 4.10; H8 -0.79 1.58 4.90; H9 0.66 1.96 3.95; H10 -0.45 3.26 4.45; N11 -2.21 2.85 2.54; C12 -2.54 4.05 3.31; H13 -3.38 4.55 2.81; H14 -1.69 4.76 3.33; H15 -2.84 3.81 4.34; Si16 -3.34 2.18 1.29; Cl17 -4.50 0.88 2.53; Ni(s) -1.65 1.11 0.18; Ni(s) -3.60 1.69 -1.33; Si(s) -2.06 3.37 -0.84; Ni(s) -4.30 3.66 -0.02"}, "run_times": ["a search for a fragment's poses with the learned potential PET-MAD (89 atoms): 627 s on 16 vCPUs (AMD EPYC).", "relaxations with a learned potential, and not DFT (89 atoms): 20 s on one shared H100.", "rev-vdW-DF2 relaxation of a slab, 6 runs (72 to 89 atoms): 23 to 548 s each on 16 vCPUs (AMD EPYC, Intel Xeon).", "rev-vdW-DF2 single point on a slab, with a search for lower electronic states, 4 runs (72 to 89 atoms): 17 to 783 s each on 16 vCPUs (AMD EPYC, Intel Xeon).", "r²SCAN+rVV10 single point on a slab, with a search for lower electronic states, 2 runs (72 to 89 atoms): 100 to 260 s each on 16 vCPUs (AMD EPYC).", "optB88-vdW single point on a slab, with a search for lower electronic states, 2 runs (72 to 89 atoms): 37 to 119 s each on 16 vCPUs (AMD EPYC, Intel Xeon).", "RPBE single point on a slab, with a search for lower electronic states, 2 runs (72 to 89 atoms): 30 to 61 s each on 16 vCPUs (AMD EPYC, Intel Xeon).", "rev-vdW-DF2 force constants of an adsorbate by finite differences in the DFT code, 3 runs (89 atoms): 499 to 1,231 s each on 16 vCPUs (AMD EPYC, Intel Xeon)."]}